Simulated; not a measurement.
{"formula": "K2Se5", "space_group": "P2_12_12_1", "property": "refractive index and optical absorption", "method": {"name": "r²SCAN+rVV10 by independent particles, moved to HSE06's gap, without excitons, local fields, phonons or spin–orbit coupling", "program": "dft", "known_error": "In our tests on 54 crystals with direct gaps over 1.2 eV, it missed the refractive index measured below the gap by 3% on average, while Abbe numbers were about a quarter too high, and absorption near the edge was often only half the measured."}, "notes": ["Local fields, which are strong in a molecule or a molecular ion, would lower the index most along its bonds, and can halve the birefringence.", "The onsets share the error of HSE06's gap. In our tests on 150 semiconductors to which it gave 1 to 4 eV, HSE06 missed the measured gap by 0.3 eV on average, and was up to about 1 eV too narrow in ionic ones.", "Coordinates of k are in the reciprocal axes of the conventional cell."], "caution": "The crystal's structure or ground state is in some doubt; see the notes after the results.", "structure": {"cell": {"a": 6.629, "b": 6.959, "c": 17.602}, "sites": [["K", "4a", 0.0936, 0.2427, 0.16], ["K", "4a", 0.1161, 0.414, 0.5071], ["Se", "4a", 0.0341, 0.6218, 0.7929], ["Se", "4a", 0.0815, 0.7452, 0.1651], ["Se", "4a", 0.0818, 0.3541, 0.875], ["Se", "4a", 0.098, 0.923, 0.5136], ["Se", "4a", 0.2442, 0.8631, 0.8479]], "relaxed_in": "r²SCAN+rVV10", "starting_structure": "a calculated one from the Materials Project"}, "values": {"refractive_index_at_long_wavelengths": 2.59, "electronic_permittivity": 6.72, "refractive_index_at_589_nm": 3.23, "refractive_index_at_589_nm_by_polarisation": {"along a": 3.11, "along b": 3.33, "along c": 3.25}, "birefringence_at_long_wavelengths": 0.144, "birefringence_at_589_nm": 0.218, "abbe_number": null, "onset_of_direct_absorption_at_1_per_μm_eV": 1.72, "onset_above_band_gap_eV": 0.13, "onset_of_direct_absorption_at_10_per_μm_eV": 1.98, "direct_absorption_at_589_nm_per_μm": 15, "efficiency_of_an_ideal_solar_cell_0.5_μm_thick_by_direct_absorption_percent": 26.2}, "ground_state": {"method": "r²SCAN+rVV10", "program": "dft", "energy_above_hull_meV_per_atom": 8, "magnetic_order": "none"}, "notes_on_the_results": {"notes": ["Every transition is moved up by 0.56 eV, which makes the least direct gap 1.63 eV, as in HSE06. The band gap in HSE06 is 1.59 eV, and without phonons nothing is absorbed between the two.", "The transition across r²SCAN+rVV10's least direct gap, at a point near k = (0, 0.29, 0), is forbidden or nearly so: its Kane energy 2|p|²/m is under 0.01 eV. The first transition at that point whose mean Kane energy is 1 eV or more lies 1.83 eV higher.", "The polarisations' onsets lie close together: their spread, from where one reaches 1 per μm to where all do, is 0.06 eV.", "Up to 9 eV, the mean ε₂, smoothed by 0.1 eV, has peaks of 5.2 at 2.5 eV, 6.0 at 4.3 eV, 4.4 at 6.1 eV and 6.5 at 7.5 eV.", "Light of 589 nm lies above the direct gap, so the index there is the real part of a complex one, which we haven't tested and which can change fast with the wavelength. The mean index doesn't rise from 656 nm to 486, where it is 3.28 and 2.49, so it has no Abbe number.", "Sunlight (AM1.5G) offers 25.8 mA/cm² above the band gap of 1.59 eV, of which a film 500 nm thick on a mirror, with no reflection at its front, absorbs 22.1. With only the radiative loss of a perfect absorber with that gap, a film's efficiency would be 26.2%.", "The remaining notes are on the crystal's structure and ground state.", "The crystal lies 8 meV per atom above another structure of this formula, one from Alexandria in space group C2/m.", "At its size, the gap in r²SCAN+rVV10 is typically 20 to 40% too narrow, by our tests, and can be under half the real one."]}, "run_times": {"this_property": ["HSE06 single point with band energies (28 atoms, 12 k-points, bands at 8 k-points): 1.8 min on 32 vCPUs (Intel Xeon).", "r²SCAN+rVV10 single point with independent-particle optics (28 atoms, 24 k-points, 12-point k-mesh for the optics, 339 bands, k·p interpolation between the k-points): 94 s on 16 vCPUs (Intel Xeon).", "r²SCAN+rVV10 single point with independent-particle optics (28 atoms, 24 k-points, 1 k-point for the optics, 44 empty bands): 2.5 min on 16 vCPUs (Intel Xeon).", "Together these used 2.0 vCPU-hours."]}}